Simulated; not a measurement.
{"formula": "LaGeSe3", "space_group": "P2_1/c", "property": "electric field gradients and quadrupole couplings", "method": {"name": "r²SCAN+rVV10", "program": "dft", "known_error": "In our tests on 74 crystals, 83 quadrupole couplings of various elements lay typically 10% from the measured ones, and within 25% four times in five, though small ones can be far off."}, "notes": ["The gradients are for atoms at rest. Vzz is the tensor's principal value of largest size. A coupling is the size of eQVzz/h, for the isotope's tabulated quadrupole moment Q (Stone, IAEA, INDC(NDS)-0833, 2021). A site's number counts its element's sites in the structure's order.", "The remaining notes are on the crystal's structure and ground state.", "The gap in r²SCAN+rVV10 is typically 20 to 30% too narrow, by our tests."], "values": {"sites": {"La": {"Vzz_1e21_V_per_m2": -6.42, "asymmetry": 0.56, "Vzz_axis": "at 51° to its shortest bond (to Se)", "isotope": "139La", "quadrupole_coupling_size_MHz": 32.0, "highest_NQR_line_MHz": 6.63}, "Ge": {"Vzz_1e21_V_per_m2": -5.96, "asymmetry": 0.51, "isotope": "73Ge", "quadrupole_coupling_size_MHz": 28.2, "highest_NQR_line_MHz": 4.61}, "Se1": {"Vzz_1e21_V_per_m2": 28.0, "asymmetry": 0.2}, "Se2": {"Vzz_1e21_V_per_m2": 28.0, "asymmetry": 0.24}, "Se3": {"Vzz_1e21_V_per_m2": 31.9, "asymmetry": 0.26}}}, "structure": {"cell": {"a": 6.953, "b": 7.958, "c": 11.626, "beta": 124.33}, "sites": [["La", "4e", 0.2106, 0.1239, 0.2512], ["Ge", "4e", 0.1472, 0.6011, 0.0694], ["Se", "4e", 0.0839, 0.1787, 0.9351], ["Se", "4e", 0.2955, 0.6917, 0.9415], ["Se", "4e", 0.4214, 0.0245, 0.7826]], "relaxed_in": "r²SCAN+rVV10", "starting_structure": "a calculated one from the Alexandria database"}, "ground_state": {"method": "r²SCAN+rVV10", "program": "dft", "energy_above_hull_meV_per_atom": 2, "magnetic_order": "none"}, "run_times": {"this_property": ["r²SCAN+rVV10 single point with electric field gradients (20 atoms, 72 k-points): 17 s on 16 vCPUs (AMD EPYC)."]}}